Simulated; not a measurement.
{"formula": "Li3Au5", "space_group": "Cmmm", "property": "electric field gradients and quadrupole couplings", "method": {"name": "r²SCAN", "program": "dft", "known_error": "These runs use's own PAW data, which differ from the ground state's."}, "notes": ["The gradients are for atoms at rest. Vzz is the tensor's principal value of largest size. A coupling is the size of eQVzz/h, for the isotope's tabulated quadrupole moment Q (Stone, IAEA, INDC(NDS)-0833, 2021). A site's number counts its element's sites in the structure's order.", "Spin–orbit coupling is left out, which can move the gradients at and beside Au. In our tests it moved some heavy elements' by next to nothing, and Bi's in Bi₂Se₃ by over half."], "caution": "Some of these results are doubtful; see the notes after them.", "structure": {"cell": {"a": 7.407, "b": 8.158, "c": 4.15}, "sites": [["Li", "2a", 0, 0, 0], ["Li", "4j", 0, 0.2724, 0.5], ["Au", "2b", 0.5, 0, 0], ["Au", "4e", 0.25, 0.25, 0], ["Au", "4h", 0.2155, 0, 0.5]], "relaxed_in": "r²SCAN", "starting_structure": "a calculated one from the Open Quantum Materials Database"}, "values": {"sites": {"Li1": {"Vzz_1e21_V_per_m2": 0.09, "asymmetry": 0.58, "isotope": "7Li", "quadrupole_coupling_size_MHz": 0.086, "highest_NQR_line_MHz": 0.045}, "Li2": {"Vzz_1e21_V_per_m2": -0.01}, "Au1": {"Vzz_1e21_V_per_m2": 20.8, "asymmetry": 0.02, "Vzz_axis": "along c", "isotope": "197Au", "quadrupole_coupling_size_MHz": 275, "highest_NQR_line_MHz": 137}, "Au2": {"Vzz_1e21_V_per_m2": -19.6, "asymmetry": 0.75, "Vzz_axis": "at 15° to its shortest bond (to Au)", "isotope": "197Au", "quadrupole_coupling_size_MHz": 259, "highest_NQR_line_MHz": 141}, "Au3": {"Vzz_1e21_V_per_m2": -8.38, "asymmetry": 0.58, "Vzz_axis": "along c", "isotope": "197Au", "quadrupole_coupling_size_MHz": 111, "highest_NQR_line_MHz": 58.4}}}, "ground_state": {"method": "r²SCAN", "program": "dft", "energy_above_hull_meV_per_atom": 0, "magnetic_order": "none"}, "notes_on_the_results": {"notes": ["By Löwdin's projections in the DFT code, Au1's d orbitals hold 9.77 electrons, and dxy + dx²−y² − (dxz + dyz)/2 − dz² is −0.05, with z along the axis of Vzz; Au2's d orbitals hold 9.80 electrons, and dxy + dx²−y² − (dxz + dyz)/2 − dz² is +0.04, with z along the axis of Vzz; Au3's d orbitals hold 9.82 electrons, and dxy + dx²−y² − (dxz + dyz)/2 − dz² is +0.01, with z along the axis of Vzz. These counts move charge from anions to cations, so they compare only between sites with like neighbours, and to about 0.03 electron. A positive imbalance makes Vzz more positive, but uneven p orbitals, which aren't counted, often outweigh it.", "The gradient at Au1, Au2 and Au3 is less sure than the known error says. Those of linear gold(I) were 11 to 38% too small, and those of square-planar gold(III) up to 1.9 mm/s off, most of all where the measured one is near zero.", "At Li1 and Li2, a coarser mesh of k-points may change the gradient by up to a quarter, or by 0.04 × 10²¹ V/m² where it is small.", "At Li2 the asymmetry comes out as 0.65, and 7Li's coupling and highest NQR line as 0.0073 and 0.0039 MHz. Only Vzz is given as a value, and it shows only that the gradient is near zero, since in a metal so small a one may be mostly the k-mesh's noise."]}, "run_times": {"this_property": ["r²SCAN single point with electric field gradients (8 atoms, 3,146 k-points): 59 s on 4 vCPUs (Intel Xeon).", "r²SCAN single point with electric field gradients on a coarser k-mesh as a check (8 atoms, 1,458 k-points): 16 s on 4 vCPUs (Intel Xeon).", "r²SCAN single point (8 atoms, 686 k-points): 28 s on 4 vCPUs (Intel Xeon).", "Together these used 6.9 vCPU-minutes."]}}